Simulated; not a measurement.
{"formula": "YZr2Ga6", "space_group": "P6/mmm", "property": "optical response and colour of a metal", "method": {"name": "r²SCAN", "program": "dft", "known_error": "In our tests on 21 metals, its reflectance near 633 nm missed the measured one by 4 percentage points in the median, but by 19 to 28 in copper, TiN and AuAl₂, and in an earlier test by 38 in VN."}, "notes": ["The spectrum is that of independent particles, without local fields or spin–orbit coupling. The free electrons' damping isn't calculated, but taken as 0.1 eV. The transitions between bands are smeared by 0.1 eV, and their lifetimes, which would smooth peaks and dips, are left out.", "A reflectance is a flat surface's at normal incidence, and the colour is that of its mirror reflection in daylight. They and ε are means over polarisations. The film is free-standing and has that mean ε, and the sunlight is AM1.5G. The sphere is far smaller than the wavelength, and a value for a range is a mean over photon energy. The dip is the lowest clear local minimum from 390 to 750 nm, and its place is only rough.", "The lowest plasmon is taken as the first energy at which ε₁ rises through zero with an ε₂ under 2, or under 5 if that zero is sharp. The strongest peak of energy loss can lie far higher. Over 8 eV ε₁ often grazes zero, so the plasmon can be many eV wide, and another zero could have counted. Its energy hasn't been tested against measurement."], "structure": {"cell": {"a": 7.13, "c": 3.798}, "sites": [["Y", "1a", 0, 0, 0], ["Zr", "2c", "1/3", "2/3", 0], ["Ga", "6k", 0.3359, 0, 0.5]], "relaxed_in": "r²SCAN", "starting_structure": "a calculated one from the Alexandria database"}, "values": {"unscreened_plasma_energy_of_free_electrons_eV": 3.66, "least_unscreened_plasma_energy_over_polarisations_eV": 2.89, "polarisation_of_plasmon_and_onset": "across c", "lowest_plasmon_eV": 14.94, "interband_onset_eV": null, "reflectance_percent": {"450 nm": 45, "550 nm": 50, "633 nm": 53, "650 nm": 53}, "permittivity_at_633_nm": {"ε1": 3.6, "ε2": 21}, "dip_in_reflectance": {"wavelength_nm": 460, "reflectance_percent": 45}, "interband_ε2": {"0.5 eV": 22, "0.75 eV": 22, "1 eV": 29, "1.25 eV": 28, "1.5 eV": 25, "2 eV": 20, "3 eV": 17, "5 eV": 13}, "colour_CIELAB": {"L*": 76, "a*": 1, "b*": 4, "C*": 4}, "sunlight_absorbed_by_an_opaque_piece_percent": 47, "daylight_through_a_10_nm_film_percent": 23, "width_of_hyperbolic_range_eV": 0.0, "absorption_of_a_small_sphere_in_water_um2_per_um3": {"400 to 700 nm": 12, "700 to 1350 nm": 4.6}, "mean_interband_ε2_from_800_to_2500_nm": 25}, "ground_state": {"method": "r²SCAN", "program": "dft", "energy_above_hull_meV_per_atom": 65, "magnetic_order": "none"}, "notes_on_the_results": {"notes": ["The free electrons' plasma energy is 3.66 eV (4.0 across c and 2.9 along c). The plasmon is given for light polarised across c, where the crystal conducts best. That polarisation's ε₁ first rises through zero at 0.69 eV, but with an ε₂ of 27 that is too damped to count as a plasmon. The lowest zero that is sharp, or has little loss, is the plasmon at 14.94 eV.", "Up to 8 eV, the mean ε₂ of the transitions between bands has a local peak of 29 at 1.1 eV. For light polarised across c, the ε₂ of the transitions between bands is already over 1 at 0.3 eV, the lowest energy that is looked at, so no onset is given. A clear window, in which it stays under 1 just above the plasmon, is looked for only where the plasmon lies under 5 eV.", "At 633 nm, depending on the polarisation, it reflects 54% across c and 50% along c, a contrast of 4 points.", "The absorption of a small sphere of it in water has no strong, clear peak between 0.5 and 5 eV, but rises to 44 μm² per μm³ by 5 eV. The sphere's plasmon needs ε₁ near −3.5 and a small ε₂.", "From 2.89 eV to 4.22 eV, ε₁ is negative for one polarisation and positive for another, and that is the widest of several such stretches. But to count as hyperbolic it has to be larger in size than ε₂ in both, and no such range is 0.05 eV wide. Within that stretch it comes nearest at 3.81 eV, where ε is 4.1 + 18i across c and −2.8 + 12i along c."]}, "run_times": {"this_property": ["r²SCAN single point with independent-particle optics (9 atoms, 432 k-points, 121 bands, k·p interpolation between the k-points): 54 s on 4 vCPUs (AMD EPYC)."]}}